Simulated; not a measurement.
{"material": "Pm-3m SrHg(111) on P6₃/mmc Ti₃Al(0001)", "family": "joints between two conductors", "design": {"substrate": "Ti3Al", "film": "SrHg", "fit": 1}, "method": "One abrupt interface between two stoichiometric slabs in vacuum, at 0 K, with the film strained to the substrate. Indices are on the axes of each space group's standard setting. Each crystal was relaxed beforehand in r²SCAN+rVV10 in VASP. The learned potential PET-MAD ranked its faces and endings, and with D3 chose the arrangement, and but for magnetic metals and some other magnets set the film's thinning and inner displacements and each slab's far face, which DFT holds as they are. r²SCAN+rVV10 in our DFT code (PAW, 480 eV, dipole correction) relaxed up to 6 Å on each side of the interface, and the same atoms of each slab alone, for up to three pairs of endings. The values are those of the pair with the highest work of separation less the cost of its two cuts, which is the potential's less what the bare slabs gain in DFT.", "check_against_measurements": {"summary": "The works were compared with published values for 30 pairs. The 6 pairs of solid elements, whose values rest on estimated surface energies, were 0.27 J/m² off (root mean square), but the 24 of a metal on a carbide, nitride or boride, mostly measured as liquid drops and then raised by 28% (the median by which the solid metals' calculated surface energies exceed their liquids' measured surface tensions), were 1.3 J/m² too high on average, and their differences hardly beat predicting none (1.15 against 1.26 J/m²). The work functions of 41 faces, nearly all of elements, were 0.31 eV off, and 0.11 eV too low on average. Works between other compounds, and the distance, are unchecked. About a fifth of the library was added after this comparison: most of its magnets, ordered alloys and semimetals, every crystal of over 24 atoms, and those with Pr, Nd or a noble gas.", "properties": {"work of separation": {"bar": "missed, with an error in a change of 1.18 J/m², against a bar of 0.45 and 1.44 for predicting no change", "least_change_taken_as_resolved": "1.45 J/m²"}, "contact potential": {"bar": "missed, with an error in a change of 0.41 eV, against a bar of 0.30 and 0.82 for predicting no change", "least_change_taken_as_resolved": "0.45 eV"}}}, "warnings": ["Nothing tests whether the two crystals would react, or whether this interface could be grown. Other faces, endings or oxygen contents can give very different values."], "substrate": {"formula": "Ti3Al", "space_group": "P6_3/mmc", "lattice_lengths_A": [5.74, 5.74, 4.624], "face": "(0001)", "cells_in_the_ending": 1, "outer_planes_before_relaxing": "Ti₃Al, Ti₃Al at 2.3 Å", "bare_work_function_eV": 4.36}, "film": {"formula": "SrHg", "space_group": "Pm-3m", "lattice_lengths_A": [3.949, 3.949, 3.949], "face": "(111)", "cells_in_the_ending": 1, "outer_planes_before_relaxing": "Hg, Sr at 1.1 Å, Hg at 2.3 Å", "note": "The lattice lengths are the unstrained crystal's, and the bare levels the strained film's.", "bare_work_function_eV": 3.01}, "fit": "1 cell of SrHg(111) on 1 of Ti₃Al(0001), with [1-10] along [11-20], in 28.5 Å² and 32 atoms; the film is strained by +2.8% and +2.8% in the plane and −1.1% along its normal", "values": {"work_of_separation_J_per_m2": 2.05, "shortest_distance_across_A": 2.78, "contact_potential_eV": -1.35}, "standard_errors": {}, "definitions": {"work_of_separation_J_per_m2": "The energy to part the interface into two relaxed slabs, with the film still strained.", "shortest_distance_across_A": "The shortest distance between an atom of the substrate and one of the film.", "contact_potential_eV": "The film's work function less the substrate's, on the bare faces that join."}, "search": ["the learned potential PET-MAD, with D3's dispersion, relaxed 32 placings of 2 pairs of endings, and has a work of separation of 2.05 J/m² for this one", "Ti₃Al ends, before relaxing and in one cell of its face, in Ti₃Al, Ti₃Al at 2.3 Å", "SrHg ends, before relaxing and in one cell of its face, in Hg, Sr at 1.1 Å, Hg at 2.3 Å"], "other_endings": ["in the same DFT with SrHg ending in Sr, Hg at 1.1 Å, Sr at 2.3 Å, which ranks 0.40 J/m² behind: contact potential −1.78 eV and work of separation 1.67 J/m² (its joined cell's furthest atom, of Hg, moved 0.79 Å)"], "bonding": "shortest distance across 2.78 Å (Hg–Ti, the film's atom first); contacts within 1.17 times their covalent radii and 0.7 Å of both atoms' shortest: Hg–Ti 10.5 per nm² at 2.78–3.28 Å, Hg–Al 3.5 per nm² at 2.85 Å, Sr–Al 3.5 per nm² at 3.32 Å", "structure": {"cell_A": [[5.74, 0.0, 0.0], [-2.87, 4.971, 0.0], [0.0, 0.0, 38.4]], "symbols": "Ti Ti Ti Al Ti Ti Ti Al Ti Ti Ti Al Ti Ti Ti Al Ti Ti Ti Al Sr Hg Sr Hg Sr Hg Sr Hg Sr Hg Sr Hg", "substrate_atoms": 20, "positions_from_the_learned_potential_A": [[1.52, 0.87, 7.59], [2.87, 3.21, 7.58], [4.21, 0.88, 7.58], [-0.0, 3.31, 7.48], [1.42, 4.13, 9.81], [0.0, 1.68, 9.81], [-1.41, 4.13, 9.81], [2.87, 1.66, 9.86], [1.46, 0.85, 12.15], [2.87, 3.28, 12.15], [4.28, 0.85, 12.15], [-0.0, 3.31, 12.15], [1.41, 4.16, 14.5], [-0.03, 1.68, 14.5], [-1.42, 4.14, 14.42], [2.86, 1.66, 14.45], [1.42, 0.84, 16.65], [2.85, 3.32, 16.65], [4.2, 0.89, 16.91], [-0.06, 3.35, 16.73], [4.65, 0.61, 30.92], [-1.09, 3.93, 29.87], [1.78, 2.27, 28.68], [4.64, 0.61, 27.61], [-1.1, 3.93, 26.47], [1.77, 2.27, 25.34], [4.64, 0.62, 24.22], [-1.11, 3.94, 23.15], [1.77, 2.28, 22.09], [4.66, 0.61, 20.56], [-1.15, 3.97, 19.75], [1.62, 2.38, 18.97]], "relaxed_positions_A": [[1.52, 0.87, 7.59], [2.87, 3.21, 7.58], [4.21, 0.88, 7.58], [-0.0, 3.31, 7.48], [1.42, 4.13, 9.81], [0.0, 1.68, 9.81], [-1.41, 4.13, 9.81], [2.87, 1.66, 9.86], [1.46, 0.85, 12.15], [2.87, 3.28, 12.15], [4.28, 0.85, 12.15], [0.0, 3.31, 12.15], [1.4, 4.16, 14.51], [-0.03, 1.68, 14.51], [-1.42, 4.13, 14.42], [2.86, 1.66, 14.46], [1.42, 0.83, 16.66], [2.86, 3.32, 16.66], [4.22, 0.88, 16.89], [-0.05, 3.34, 16.74], [4.53, 0.69, 30.91], [-1.21, 4.0, 29.86], [1.66, 2.35, 28.67], [4.53, 0.69, 27.6], [-1.21, 4.0, 26.46], [1.66, 2.35, 25.33], [4.53, 0.69, 24.21], [-1.18, 3.98, 23.17], [1.68, 2.34, 22.09], [4.55, 0.69, 20.14], [-1.24, 4.03, 19.76], [1.52, 2.43, 18.93]], "largest_force_eV_per_A": 0.059}, "run_times": ["structure search with the learned potential PET-MAD and D3 (32 atoms): 92 s on 16 vCPUs (AMD EPYC).", "r²SCAN+rVV10 relaxation of a slab in our DFT code, 5 runs (12 to 32 atoms): 26 to 413 s each on 16 vCPUs (AMD EPYC, Intel Xeon).", "r²SCAN+rVV10 single point of a slab in our DFT code, 5 runs (12 to 32 atoms): 18 to 142 s each on 16 vCPUs (AMD EPYC, Intel Xeon)."]}